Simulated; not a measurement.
{"film": "amorphous In–Ga oxide (In:Ga = 1:1)", "defect": "one Cl in place of an O", "series": "Cl atoms in place of O in amorphous In–Ga oxide (In:Ga = 1:1), from site to site", "method": "Plane-wave PAW DFT in our DFT code, at the one k-point (¼, ¼, ¼) and at the film's own fixed lattice. r²SCAN found the structures, with the middle of a smooth cutoff at 330 eV in the searches and then at 540 eV. HSE06, DD-PBE0 and HISS are single points at those structures, at 510 eV. DD-PBE0 has 1/ε∞ = 0.275 of exact exchange, by the film's calculated ε∞, and HISS is a double range-separated hybrid. An even number of electrons was relaxed without spin, and then tested for a lower magnetic state in r²SCAN, but not in the hybrids. \"HSE06, relaxed\" is no single point, but has each structure converged again in HSE06. At each charge DFT relaxed starting structures about the site. Where a first round of those gave a form of the wanted sort, with an even number of electrons, a learned potential proposed more. The lowest form of that sort was taken, which needn't be the lowest in the cell. Where hops were searched, it then settled, step by step, into any lower minimum that it reaches with its charge kept, either over less than 0.2 eV or, if that minimum is no hop away, by a way no higher than its lowest hop. The film wasn't annealed about it. At +1 it's the ion Cl⁻ at the chosen O's site, or within 2.5 Å of it. At −1, r²SCAN searched for a form that traps two further electrons on metals, of which one lies within 4.2 Å of that site or of the ion. Where there is none, or the level (+1/−1) lies over the conduction edge, it's a shallow donor as far as this search shows, and any such trap is at most metastable. Its starts had the ion at or beside its site, so that form and level are for an ion that has had no time to diffuse away. Parting into a neutral vacancy and a distant ion is often lower, and is estimated apart, where both were calculated. That adds the vacancy's formation energy to that of the added ion that is its cell's lowest in r²SCAN, with no interaction or barrier. Charge 0 wasn't searched, since all three traps of one electron that we tested gave it to the band in a larger cell. A formation energy has the Fermi level at the same method's conduction edge, counts Cl from ½Cl₂ and O from ½O₂ at rest, and has Kumagai and Oba's correction for a charge's images. A level (q/q′) is the Fermi level at which those charges' lowest forms tie. Unless they say otherwise, levels are counted from the same method's conduction edge in the perfect cell, with its atoms at rest, so a positive one is in the band. The valence edge is that cell's highest filled level, and a level under it means that the holes would rather be in the band. Two charges' forms may lie at different places, and what is calculated from both then includes the energy of that move. The edges are from a 2×2×2 mesh through Γ. Electrons that spread over more than a quarter of the atoms are the band's, and give no value. Atoms' charges and spins, lengths and harmonic wavenumbers are r²SCAN's, the last with all but the defect's own atoms held. A free energy adds the ideal gases, those atoms' modes and an O₂'s spin states, less the chosen O's three modes for each O of the film that those atoms include or replace, and no other change in the film's vibrations or edges. To see whether the glass itself had relaxed, each of r²SCAN's forms was undone and relaxed, which can miss a gain. A form one hop away wasn't, and may include one. It's the end of a hop that was recorded, and others may end lower. In, Ga and Zn count as bonded to O, F or N within 2.65, 2.35 and 2.5 Å, and to Cl within 0.35 more. Two anions are bonded within 2.1 Å, or 2.3 with Cl. A metal's count of O leaves out an added O₂. Its bond to O is broken or made if it passes that length by 0.15 Å on both sides. Coordinates are in Å from the middle of the defect's anions, or from the O that has most of a lone hole, as are a form's distances to the chosen site and to other forms. The film's change leaves out any atom that is added or taken out, with its bonds.", "film's_making": "The film is modelled by 8 cubic, periodic and stoichiometric cells of 180 atoms, with no surface and no hydrogen of their own. A learned potential cooled each from a melt, at 10 K/ps from 1,900 to 700 K, at no pressure. r²SCAN relaxed the cells to zero pressure, though a cube keeps a shear stress of about 1 GPa, and aged them: it put a vacancy (neutral, and +2) or a proton at each O, or a hydride beside each metal atom, relaxed, undid that and relaxed again, and kept any form that was over 0.04 eV lower with no O–O or metal–metal bond. A wider search can still find lower ones. A sputtered or ALD film isn't made so, and its structure may differ.", "known_errors": "At 30 sites of ten such defects in three compositions, r²SCAN's search was repeated with up to twice the starts and other random shakes. Of their 55 forms, 51 kept their energy within 0.05 eV. The other four differed by 0.3 to 0.5 eV (20 to 35% of r²SCAN's mean gap), two each way, so a search can miss a lower form. The two that fell were among the five traps beside F or Cl, so the level (+1/−1) may well be too high, there by 0.15 eV. In cells four times as large, relaxed again in r²SCAN at the lower cutoff and with no new search, 55 formation energies moved by 0.13 eV, and 39 levels by 0.12 (root mean squares; both about 9% of that gap). Those of charged added O, of two holes and of two trapped electrons moved by up to 0.5. At the same structures, 16 r²SCAN levels differed in VASP by 0.04 eV, and 47 formation energies by 0.08 (root mean squares; 3 and 6% of that gap). At 15 sites this defect's formation energy at +1 was higher there, by 0.13 eV (9%) on average, for a reason that we haven't traced. From each method's conduction edge, 27 two-electron levels of added O, and of N, F or Cl in an O's place, lay on average 0.60 eV higher in r²SCAN than in the RPA with G₀W₀'s edge, and 0.42 higher in HSE06 (20 and 14% of G₀W₀'s gap). DD-PBE0's and HISS's differed from the RPA's by 2 and 4% of it (root mean squares).", "lab_check": "No energy or level of this defect in an amorphous film was compared with a measurement, so those and their trends with composition are unchecked. In crystals, the enthalpies of making ZnCl₂, GaCl₃ and InCl₃ from their metals' oxides and Cl₂, with O₂ given off, were compared with measured ones, at 298 K and with r²SCAN's harmonic modes. HSE06's were 0.06 eV off for each Cl (a root mean square; 25% of these small enthalpies), within our bar of 0.2 eV, r²SCAN's 28%, DD-PBE0's 24% and HISS's 9%. HSE06's changes between metals were off by 12% of the measured changes, within our bar of 50%. None has dispersion, which would lower these open crystals, so errors may cancel there. HSE06's gap of amorphous InGaZnO₄ is 21% under measured ones, and DD-PBE0's and HISS's are 8 to 9% over.", "cell": {"atoms": "In36 Ga36 O108", "side_Å": 13.26, "film's_density_g/cm³": 6.02}, "site": "cell 7, site 116 (Ga3), an O that was chosen at random, apart from its cell's others", "that_O_in_the_perfect_film": {"its_metals_(and_how_many_O_each_has)": "Ga at 1.85 Å (4 O), Ga at 1.88 Å (4 O), Ga at 2.04 Å (5 O)", "Bader_charge_e": -1.33, "electron's_potential_energy_over_the_mean_at_O_eV": -0.17, "atoms_within_3.5_Å_of_it_xyz": "O 0.00 0.00 0.00; Ga -1.03 1.27 -0.85; Ga 0.18 -0.21 1.86; Ga 1.67 -0.49 -1.06; O 2.37 -0.27 0.81; O 0.92 -2.12 -1.62; O -2.21 1.77 0.57; O 1.01 0.36 -2.70; O -2.01 0.36 -2.10; O -1.59 -0.52 2.45; O -0.14 2.81 -1.28; O 0.45 1.41 2.78; O 0.90 -1.76 2.59; Ga -2.94 0.41 1.54; O 2.01 2.58 0.79; In -2.36 -1.72 -1.81; O -3.25 -1.08 0.42"}, "cell's_gap_eV": {"r²SCAN": 1.74, "HSE06": 2.77, "DD-PBE0": 3.71, "HISS": 3.72, "HSE06, relaxed": 2.83}, "calculated_static_permittivity_in_the_correction": 12.9, "charges": [{"charge": "+1", "starting_structures": "26", "it_is": "a chloride ion", "its_anions": [{"atom": "Cl", "its_metals_(and_how_many_O_each_has)": "Ga at 2.33 Å (3 O), Ga at 2.35 Å (3 O)", "Bader_charge_e": -0.66}], "from_the_chosen_site_Å": 0.35, "film's_change": {"furthest_move": "Ga by 0.90 Å", "move_over_0.5_Å": "3 Ga", "bonds_broken": "1 Ga–O", "bonds_made": "2 Ga–O"}, "atoms_within_3.5_Å_xyz": "Cl 0.00 0.00 0.00; Ga 0.36 0.00 2.30; Ga -1.18 1.80 -0.95; Ga 2.40 -0.32 -1.32; O 2.76 -0.05 0.55; O 1.39 -1.90 -1.67; O -1.83 0.62 -2.18; O -1.42 -0.31 2.57; O -2.09 2.09 0.64; In -2.04 -1.50 -1.89; O -3.01 -0.87 0.50; Ga -2.73 0.65 1.57; O 1.26 -1.51 2.61; O 1.60 0.54 -2.83; O 0.05 3.06 -1.32; O 0.66 1.70 2.89; In 0.50 -3.37 -0.46", "its_own_atoms'_wavenumbers_cm⁻¹": [288, 254, 143], "formation_energy_eV": {"r²SCAN": 1.87, "HSE06": 2.17, "DD-PBE0": 2.56, "HISS": 2.65, "HSE06, relaxed": 2.17}, "of_which_the_images'_correction_in_r²SCAN_eV": 0.09, "to_add_for_a_free_energy_eV": {"against": "1 bar of Cl₂ and 0.2 bar of O₂", "100 °C": -0.04}}, {"charge": "−1", "starting_structures": "41, of which 26 shared their charge with a band, or had no bond to hold it", "it_is": "a chloride ion, with two electrons trapped near it", "its_anions": [{"atom": "Cl", "its_metals_(and_how_many_O_each_has)": "In at 2.41 Å (4 O), In at 2.56 Å (4 O), In at 2.85 Å (5 O)", "Bader_charge_e": -0.64}], "trapped_electrons": {"of_the_highest_filled_level": "Ga with 3 O has 24% (and gains 0.68 e), Ga with 3 O has 19% (and gains 0.53 e)", "closest_of_those_metals": "Ga–Ga at 2.62 Å, against 3.32 in the perfect film"}, "from_the_chosen_site_Å": 2.28, "film's_change": {"furthest_move": "O by 1.48 Å", "move_over_0.5_Å": "9 O, 2 In and 2 Ga", "bonds_broken": "4 In–O", "bonds_made": "4 In–O and 6 Ga–O"}, "atoms_within_3.5_Å_xyz": "Cl 0.00 0.00 0.00; In -1.27 0.44 -2.01; In 1.56 -1.70 -1.09; Ga 0.88 1.98 1.72; O -0.52 -1.84 2.06; O -0.33 -1.79 -2.19; In -1.94 -0.39 2.05; O 1.64 0.31 2.39; O -2.59 1.16 0.85; O 2.42 -0.03 -2.02; O 2.71 -1.56 0.63; O -0.78 1.62 2.65; O -0.97 2.54 -1.86; Ga -0.07 3.29 -0.34", "its_own_atoms'_wavenumbers_cm⁻¹": [314, 260, 152], "trapped_electrons'_Kohn–Sham_level_from_the_conduction_edge_eV": {"r²SCAN": -0.71, "HSE06": -1.33, "DD-PBE0": -2.19, "HISS": -1.93, "HSE06, relaxed": -1.38}, "formation_energy_eV": {"r²SCAN": 4.0, "HSE06": 4.0, "DD-PBE0": 3.62, "HISS": 4.05, "HSE06, relaxed": 3.92}, "of_which_the_images'_correction_in_r²SCAN_eV": 0.02, "to_add_for_a_free_energy_eV": {"against": "1 bar of Cl₂ and 0.2 bar of O₂"}}], "between_the_charges'_forms_in_r²SCAN_Å": {"+1 and −1": 2.0}, "levels_from_the_conduction_edge_eV": {"(+1/−1)": {"r²SCAN": 1.07, "HSE06": 0.91, "DD-PBE0": 0.53, "HISS": 0.7, "HSE06, relaxed": 0.88}}, "stablest_of_these_charges_at_the_conduction_edge,_before_any_hop": {"r²SCAN": "+1", "HSE06": "+1", "DD-PBE0": "+1", "HISS": "+1", "HSE06, relaxed": "+1"}, "those_methods_agree_on_it": true, "formation_energy_of_this_site's_bare_vacancy,_before_any_settling_elsewhere,_by_charge_eV": {"+2": {"r²SCAN": 3.49, "HSE06": 3.79, "DD-PBE0": 4.66, "HISS": 5.03, "HSE06, relaxed": 3.84}, "0": {"r²SCAN": 4.16, "HSE06": 4.03, "DD-PBE0": 4.09, "HISS": 4.54, "HSE06, relaxed": 4.01}}, "energy_of_filling_it_from_½Cl₂,_with_electrons_at_the_conduction_edge_eV": {"from charge 0 to +1": {"r²SCAN": -2.29, "HSE06": -1.85, "DD-PBE0": -1.54, "HISS": -1.9, "HSE06, relaxed": -1.84}, "from charge +2 to +1": {"r²SCAN": -1.62, "HSE06": -1.62, "DD-PBE0": -2.1, "HISS": -2.38, "HSE06, relaxed": -1.67}}, "if_it_parts_into_that_vacancy_and_a_distant_ion": {"added_ions_compared_in_this_cell": 1, "formation_energy_of_the_lowest_at_−1_eV": {"r²SCAN": -0.71, "HSE06": -0.64, "DD-PBE0": -1.13, "HISS": -1.38, "HSE06, relaxed": -0.67}, "its_sum_with_the_neutral_vacancy's_eV": {"r²SCAN": 3.45, "HSE06": 3.39, "DD-PBE0": 2.97, "HISS": 3.16, "HSE06, relaxed": 3.35}, "that_sum_over_the_searched_form_at_−1_eV": {"r²SCAN": -0.55, "HSE06": -0.61, "DD-PBE0": -0.66, "HISS": -0.89, "HSE06, relaxed": -0.58}, "level_(+1/−1)_with_that_sum,_from_the_conduction_edge_eV": {"r²SCAN": 0.79, "HSE06": 0.61, "DD-PBE0": 0.2, "HISS": 0.26, "HSE06, relaxed": 0.59}}, "notes": ["At charge +1, this is the form into which it settled while its hops were searched, 0.02 eV under the first search's lowest in r²SCAN. ", "At charge −1 the ion lies 2.3 Å from its site, so that form may be better seen as an added ion near a neutral vacancy.", "At charge −1, the film doesn't go back once the defect is undone, but in r²SCAN stays 0.10 eV over where it began.", "In r²SCAN, HSE06, DD-PBE0, HISS and relaxed HSE06 it's a shallow donor here, unless the ion can leave its site behind, and this form at −1 is at most metastable."], "note_on_the_runs": "A run of rough relaxations has up to four, with the time of all and the steps of the longest.", "run_times": ["rough r²SCAN relaxations of a search, in our DFT code, 35 runs (180 atoms): 114 to 3,966 s each on 4 vCPUs (AMD EPYC, Intel Xeon).", "relaxations with a learned potential, and not DFT (180 atoms): 8 s on one shared H100.", "r²SCAN relaxation and single point, in our DFT code, 4 runs (180 atoms): 196 to 561 s each on 8 vCPUs (AMD EPYC, Intel Xeon).", "single points in HSE06, DD-PBE0, HISS, with the search for lower states, in our DFT code, 3 runs (180 atoms): 41 to 43 s each on one H100.", "HSE06 relaxation and single point, in our DFT code, 3 runs (180 atoms): 29 to 61 s each on one H100.", "r²SCAN force constants by finite differences, in our DFT code, 4 runs (180 atoms): 282 to 927 s each on 8 vCPUs (AMD EPYC, Intel Xeon).", "the molecule Cl₂ in each method, with its modes, in our DFT code (2 atoms): 314 s on 8 vCPUs (Intel Xeon).", "the molecule O₂ in each method, in our DFT code (2 atoms): 256 s on 8 vCPUs (AMD EPYC).", "rough r²SCAN relaxations of a search, in our DFT code (180 atoms): 55 s on 8 vCPUs (AMD EPYC).", "r²SCAN relaxation and single point, in our DFT code (180 atoms): 15 s on one H200.", "single points in HSE06, DD-PBE0, HISS, with the search for lower states, in our DFT code (180 atoms): 53 s on one H200.", "HSE06 relaxation and single point, in our DFT code (180 atoms): 26 s on one H200.", "single points in r²SCAN, HSE06, DD-PBE0, HISS, with the search for lower states, in our DFT code (180 atoms): 165 s on one H100.", "single points in HSE06, with the search for lower states, in our DFT code (180 atoms): 39 s on one H200."]}